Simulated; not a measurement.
{"formula": "La3Sb2S", "space_group": "P-3m1", "property": "relaxed structure and formation energy", "method": {"name": "r²SCAN+rVV10", "program": "dft"}, "notes": ["A learned potential took the relaxation's first steps, and DFT finished it. No distortion of lower symmetry was looked for, except any that an order of spins or orbitals brings, so the crystal may be unstable against one.", "The values with spin–orbit coupling rest on a further run, with no atom moved. All the others leave it out.", "The hull is built from a list of measured and predicted phases of these elements, in the same method. Most of those were relaxed by a learned potential and then loosely by DFT, which in a few left the potential's cell as it was.", "The states at the Fermi level are averaged over about 0.1 eV.", "A label such as La1 counts that element's sites, in the structure's order.", "The formation energy is relative to double hcp La, rhombohedral Sb and orthorhombic S₈."], "values": {"formation_energy_eV_per_atom": -1.804, "energy_above_hull_meV_per_atom": 31, "cohesive_energy_eV_per_atom": 5.36, "band_gap_eV": 0.0, "states_at_fermi_level_per_eV_per_atom": 0.35, "unenhanced_sommerfeld_coefficient_mJ_per_K2_per_mol_of_atoms": 0.82, "density_g_per_cm3": 6.09, "volume_Å3_per_atom": 31.44, "magnetic_order": "none", "formation_energy_with_spin_orbit_eV_per_atom": -1.807, "band_gap_with_spin_orbit_eV": 0.0, "states_at_fermi_level_with_spin_orbit_per_eV_per_atom": 0.35, "dimensions_of_bonding": 3, "is_polar": false, "nearest_neighbours_Å": {"La–S": 3.05, "La–Sb": 3.2}, "neighbours": {"La1": "6 Sb at 3.23 Å [octahedron]", "La2": "3 S at 3.05 Å and 3 Sb at 3.20 Å", "Sb": "6 La (3 at 3.20 and 3 at 3.23 Å) [octahedron]", "S": "6 La at 3.05 Å [SLa₆ octahedron, angles 86 to 94°]"}, "lowest_mixture_of_other_formulas": [{"formula": "LaSb", "space_group": "Fm-3m", "share_of_atoms": 0.667, "formation_energy_eV_per_atom": -1.52, "structure_is_from": "the Materials Project"}, {"formula": "LaS", "space_group": "Fm-3m", "share_of_atoms": 0.333, "formation_energy_eV_per_atom": -2.466, "structure_is_from": "the Materials Project"}], "energy_above_that_mixture_meV_per_atom": 31}, "structure": {"cell": {"a": 4.471, "c": 10.895}, "sites": [["La", "1a", 0, 0, 0], ["La", "2d", "1/3", "2/3", 0.3516], ["Sb", "2d", "1/3", "2/3", 0.8221], ["S", "1b", 0, 0, 0.5]], "relaxed_in": "r²SCAN+rVV10", "before_relaxation": {"source": "a calculated one from the Open Quantum Materials Database", "space_group": "P-3m1", "cell": {"a": 4.478, "c": 10.933}, "sites": [["La", "1a", 0, 0, 0], ["La", "2d", "1/3", "2/3", 0.3519], ["Sb", "2d", "1/3", "2/3", 0.8225], ["S", "1b", 0, 0, 0.5]]}}, "notes_on_the_results": {"notes": ["Through its 3 S, La2 shares edges with 3 La, and corners with 9 La (La–S–La 94 to 180°). That count leaves out Sb.", "Another structure of this formula, one from Alexandria in space group Fddd, lies 1 meV per atom above the crystal, which counts as a tie, and has nearly the same volume.", "No lower state came from starting with parallel spins."], "on_the_method": {"known_error": "On compounds with a large volume per atom in our tests, it missed measured formation enthalpies by 0.06 eV per atom and volumes by 1.7% on average. Its competing phases and elements may have used any of our builds. Put on one zero, their energies agreed within 0.13 meV per atom in nine of ten, but about one magnetic run in fifty ended in another state."}}, "run_times": {"relaxation_and_ground_state": ["The learned potential PET-MAD, first guess at the structure, which DFT may not use (6 atoms): 13 s on 4 vCPUs (AMD EPYC).", "r²SCAN+rVV10 single point, 5 runs (6 atoms): from 7 s (75 k-points, spin-polarised) to 20 s (605 k-points) on 4 vCPUs (Intel Xeon), summing to 68 s.", "r²SCAN+rVV10 relaxation (6 atoms, 243 k-points, 4 steps): 9 s on 16 vCPUs (Intel Xeon).", "r²SCAN+rVV10 single point with band energies (6 atoms, 243 k-points, bands at 139 k-points): 9 s on 16 vCPUs (Intel Xeon).", "r²SCAN+rVV10 single point with density of states (6 atoms, 144 k-points, 1,152-point k-mesh for the density of states): 10 s on 16 vCPUs (Intel Xeon).", "r²SCAN+rVV10+SOC single point with density of states (6 atoms, 144 k-points, 1,152-point k-mesh for the density of states): 23 s on 16 vCPUs (Intel Xeon).", "Together these used 19 vCPU-minutes."]}}